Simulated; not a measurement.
{"formula": "KCaCu2Cl6", "space_group": "P-1", "property": "electric field gradients and quadrupole couplings", "method": {"name": "r²SCAN+U+rVV10 (U = 3 eV on Cu)", "program": "dft", "known_error": "In our tests on 74 crystals, none a known magnet or with a U, 83 quadrupole couplings lay typically 10% from the measured ones, but small ones can be far off, and in four salts with nearly degenerate d orbitals Fe's Mössbauer splittings were mostly 1.6 to 3 times too large."}, "notes": ["The gradients are for atoms at rest. Vzz is the tensor's principal value of largest size. A coupling is the size of eQVzz/h, for the isotope's tabulated quadrupole moment Q (Stone, IAEA, INDC(NDS)-0833, 2021). A site's number counts its element's sites in the structure's order.", "The gradients are those of the magnetic state, whose order, uneven filling of the orbitals or slight distortion can give a site a gradient or an asymmetry that the structure's symmetry forbids. Where it makes a site's atoms differ, the largest is given. An NQR line leaves out the hyperfine field of that order, which would split it.", "The remaining notes are on the crystal's structure and ground state.", "r²SCAN+U+rVV10 can choose the wrong magnetic order, or give one to a crystal that really has none."], "caution": "Some of these results are doubtful; see the notes after them.", "values": {"sites": {"K": {"Vzz_1e21_V_per_m2": 0.96, "asymmetry": 0.57, "isotope": "39K", "quadrupole_coupling_size_MHz": 1.4, "highest_NQR_line_MHz": 0.739}, "Ca": {"Vzz_1e21_V_per_m2": 0.79, "asymmetry": 0.17, "isotope": "43Ca", "quadrupole_coupling_size_MHz": 0.778, "highest_NQR_line_MHz": 0.166}, "Cu": {"Vzz_1e21_V_per_m2": 2.22, "asymmetry": 0.88, "Vzz_axis": "at 61° to its shortest bond (to Cl)", "isotope": "63Cu", "quadrupole_coupling_size_MHz": 11.8, "highest_NQR_line_MHz": 6.63}, "Cl1": {"Vzz_1e21_V_per_m2": 11.0, "asymmetry": 0.42, "isotope": "35Cl", "quadrupole_coupling_size_MHz": 21.7, "highest_NQR_line_MHz": 11.2}, "Cl2": {"Vzz_1e21_V_per_m2": 9.38, "asymmetry": 0.37, "isotope": "35Cl", "quadrupole_coupling_size_MHz": 18.5, "highest_NQR_line_MHz": 9.47}, "Cl3": {"Vzz_1e21_V_per_m2": 8.69, "asymmetry": 0.37, "isotope": "35Cl", "quadrupole_coupling_size_MHz": 17.2, "highest_NQR_line_MHz": 8.78}}}, "structure": {"cell": {"a": 6.554, "b": 6.884, "c": 7.664, "alpha": 91.24, "beta": 114.39, "gamma": 116.25}, "sites": [["K", "1a", 0, 0, 0], ["Ca", "1g", 0, 0.5, 0.5], ["Cu", "2i", 0.4925, 0.2283, 0.7006], ["Cl", "2i", 0.1891, 0.2666, 0.7335], ["Cl", "2i", 0.1932, 0.4437, 0.264], ["Cl", "2i", 0.4497, 0.8949, 0.7119]], "relaxed_in": "r²SCAN+U+rVV10 (U = 3 eV on Cu)", "starting_structure": "a calculated one from the Alexandria database"}, "ground_state": {"method": "r²SCAN+U+rVV10", "program": "dft", "energy_above_hull_meV_per_atom": 94, "magnetic_order": "ferromagnetic", "kind_of_order_is_decided_in_this_method": false}, "notes_on_the_results": {"notes": ["By Löwdin's projections, Cu's d orbitals hold 9.63 electrons, and dxy + dx²−y² − (dxz + dyz)/2 − dz² is −0.01, with z along the axis of Vzz. These counts move charge from anions to cations, so they compare only between sites with like neighbours, and to about 0.03 electron. A positive imbalance makes Vzz more positive, but uneven p orbitals, which aren't counted, often outweigh it.", "At K, Ca, Cl1, Cl2 and Cl3, a coarser mesh of k-points may change the gradient by up to a quarter, or by 0.04 × 10²¹ V/m² where it is small.", "Where the asymmetry is near 1, Vzz's sign and axis say little.", "The remaining notes are on the crystal's structure and ground state.", "The magnetic order is undecided, since the lowest states are too close to rank with confidence.", "The electrons with a U may settle in several states, and this is the lowest that a search found in this cell.", "The crystal comes out as a metal with its U, which suits insulators: a U favours moments, and an order of charges or orbitals that would open a gap can be missed."]}, "run_times": {"this_property": ["r²SCAN+U+rVV10 single point with electric field gradients, 2 runs (10 atoms, spin-polarised): 88 s (720 k-points) and 5.5 min (1,560 k-points) on 16 vCPUs.", "r²SCAN+U+rVV10 single point (10 atoms, 336 k-points, spin-polarised): 1.7 min on 16 vCPUs (Intel Xeon).", "Together these used 2.3 vCPU-hours."]}}